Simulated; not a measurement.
{"formula": "Zr5Ge3N", "space_group": "P6_3/mcm", "property": "surface energy and work function", "of": {"face": "(0 0 0 1)", "terminations": ["Zr3Ge3, with Zr2N at 1.41 Å beneath it as cut", "Zr2N, with Zr3Ge3 at 1.42 Å beneath it as cut"]}, "method": {"name": "r²SCAN on a slab", "program": "dft", "known_error": "In our r²SCAN tests, work functions were 0.2 eV too low on average and up to 0.7 (37 faces of 16 crystals), and five elements' mean surface energies within 21% of measurement; compounds' are untested."}, "notes": ["The surface stress is rough: in our test on one face of a metal, it went from 0.8 to 1.9 N/m with the mesh and the thickness.", "The cut breaks 25.3 Zr–Zr (2.83 to 3.45 Å), 21.7 Zr–Ge (2.81 to 3.15 Å) and 5.4 Zr–N (2.33 Å) bonds per nm², for the two new faces together.", "The slab's two sides differ, so its energy and stress are their means, and any pair of numbers is in the order of the terminations.", "The slab is bare and stoichiometric. A learned potential (PET-OMat) chose its cut and starting positions, from which r²SCAN relaxed it, with its middle held. A reconstruction may have been missed, and no other thickness was tried."], "values": {"mean_surface_energy_J_per_m2": 1.89, "work_function_eV": [4.1, 2.57], "mean_tensile_surface_stress_averaged_over_directions_N_per_m": 1.0, "outer_atoms_move_out_from_slab_middle_A": [{"Zr": -0.24, "Ge": 0.03}, {"Zr": -0.01, "N": -0.32}]}, "structure": {"cell": {"a": 7.997, "c": 5.66}, "sites": [["Zr", "4d", "1/3", "2/3", 0], ["Zr", "6g", 0.2317, 0, 0.25], ["Ge", "6g", 0.596, 0, 0.25], ["N", "2b", 0, 0, 0]], "relaxed_in": "r²SCAN", "starting_structure": "a guess, made by putting other elements into another crystal's structure, and relaxing or resizing it with learned potentials", "slab": {"atoms": 36, "thickness_A": 11.3, "surface_cell": {"a": 8.0, "b": 8.0, "gamma": 120.0}}}, "ground_state": {"method": "r²SCAN", "program": "dft", "energy_above_hull_meV_per_atom": 0, "magnetic_order": "none"}, "notes_on_the_results": {"notes": ["Another cut of this face gives 1.91 J/m², as the mean of its two sides.", "Another cut of this face gives 1.88 J/m²."]}, "run_times": {"this_property": ["The learned potential PET-OMat, first guess at the structure, which DFT may not use (18 atoms): 7 s on 4 vCPUs (AMD EPYC).", "The learned potential PET-OMat, screening and relaxations of candidate slabs, 3 runs (at most 112 atoms): from 51 s (1 face) to 3.8 min (12 faces) on 16 vCPUs (AMD EPYC), summing to 6.0 min.", "r²SCAN relaxation in a fixed cell, 5 runs (cell with vacuum): from 43 s (36 atoms, 25 k-points, 7 steps) to 3.2 min (90 atoms, 12 k-points, 8 steps) on 16 vCPUs, summing to 8.9 min.", "r²SCAN single point, 9 runs: from 27 s (18 atoms, 588 k-points) to 2.8 min (18 atoms, 696 k-points) on 16 vCPUs (Intel Xeon), summing to 14 min.", "Together these used 7.7 vCPU-hours.", "These runs were for 5 cuts of its faces together."]}}